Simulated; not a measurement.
{"formula": "RbOsIrP2", "space_group": "I-4m2", "property": "relaxed structure and formation energy", "method": {"name": "r²SCAN", "program": "our DFT code", "known_error": "On compounds other than oxides and halides in our tests, it missed measured formation enthalpies by 0.06 eV per atom and volumes by 1.6% on average. Its competing phases and elements may have used any of our builds. Put on one zero, their energies agreed within 0.13 meV per atom in nine of ten, but about one magnetic run in fifty ended in another state."}, "notes": ["A learned potential took the relaxation's first steps, and DFT finished it. No distortion of lower symmetry was looked for, except any that an order of spins or orbitals brings, so the crystal may be unstable against one.", "The values with spin–orbit coupling rest on a further run, with no atom moved. All the others leave it out. In our tests on six compounds, our DFT code and VASP differed by 0.01 eV per atom on average in the coupling's effect on the formation energy.", "The hull is built from a list of measured and predicted phases of these elements, in the same method. Most of those were relaxed by a learned potential and then loosely by DFT, which in a few left the potential's cell as it was.", "In our tests the cohesive energies of 22 transition metals missed by 0.4 eV per atom on average, and a compound carries its elements' errors in proportion.", "The states at the Fermi level are averaged over about 0.1 eV.", "The formation energy is relative to bcc Rb, hcp Os, fcc Ir and black P (measured enthalpies usually start from red P or else from white P, which lies higher).", "Our list of phases has no other structure of this formula, so none was compared."], "structure": {"cell": {"a": 3.973, "c": 13.63}, "sites": [["Rb", "2a", 0, 0, 0], ["Os", "2c", 0, 0.5, 0.25], ["Ir", "2d", 0, 0.5, 0.75], ["P", "4e", 0, 0, 0.3398]], "relaxed_in": "r²SCAN", "before_relaxation": {"source": "a calculated one from the Open Quantum Materials Database", "space_group": "I-4m2", "cell": {"a": 3.999, "c": 13.678}, "sites": [["Rb", "2a", 0, 0, 0], ["Os", "2c", 0, 0.5, 0.25], ["Ir", "2d", 0, 0.5, 0.75], ["P", "4e", 0, 0, 0.3404]]}}, "values": {"formation_energy_eV_per_atom": -0.658, "energy_above_hull_meV_per_atom": 0, "cohesive_energy_eV_per_atom": 5.21, "band_gap_eV": 0.0, "states_at_fermi_level_per_eV_per_atom": 0.24, "unenhanced_sommerfeld_coefficient_mJ_per_K2_per_mol_of_atoms": 0.57, "density_g_per_cm3": 8.18, "volume_Å3_per_atom": 21.52, "magnetic_order": "none", "formation_energy_with_spin_orbit_eV_per_atom": -0.63, "band_gap_with_spin_orbit_eV": 0.0, "states_at_fermi_level_with_spin_orbit_per_eV_per_atom": 0.25, "dimensions_of_bonding": 3, "is_polar": false, "nearest_neighbours_Å": {"Ir–P": 2.33, "Os–P": 2.33, "Rb–P": 3.56}, "neighbours": {"Rb": "8 P at 3.56 Å [RbP₈ cube]", "Os": "4 P at 2.33 Å and 4 Ir at 2.81 Å [OsP₄ tetrahedron, angles 106 to 117°]", "Ir": "4 P at 2.33 Å and 4 Os at 2.81 Å [IrP₄ tetrahedron, angles 106 to 117°]", "P": "2 Os at 2.33 Å, 2 Ir at 2.33 Å and 4 Rb at 3.56 Å"}, "shortest_distances_of_other_pairs_Å": {"Rb–Os": 3.94, "Rb–Ir": 3.94, "Rb–Rb": 3.97, "Os–Os": 3.97, "Ir–Ir": 3.97}, "lowest_mixture_of_other_formulas": [{"formula": "RbIr2P2", "space_group": "I4/mmm", "share_of_atoms": 0.5, "formation_energy_eV_per_atom": -0.75, "structure_is_from": "the Materials Project"}, {"formula": "RbOs2P2", "space_group": "I4/mmm", "share_of_atoms": 0.5, "formation_energy_eV_per_atom": -0.458, "structure_is_by_analogy": true}], "energy_above_that_mixture_meV_per_atom": -54}, "notes_on_the_results": {"notes": ["Through its 4 P, Os shares edges with 4 Ir, and corners with 4 Os (Os–P–Os 117°). Through its 4 P, Ir shares edges with 4 Os, and corners with 4 Ir (Ir–P–Ir 117°). That count leaves out Rb.", "The relaxed crystal is itself among the listed phases, one from OQMD.", "No lower state came from starting with parallel spins.", "Its electrons could fill whole bands, but these overlap the next by at least 1.32 eV."]}, "run_times": {"relaxation_and_ground_state": ["The learned potential PET-MAD, first guess at the structure, which DFT may not use (5 atoms): 22 s on 4 vCPUs (AMD EPYC).", "Our DFT code, r²SCAN single point, 5 runs (5 atoms): from 11 s (400 k-points, light settings) to 19 s (100 k-points, spin-polarised) on 4 vCPUs (Intel Xeon), summing to 81 s.", "Our DFT code, r²SCAN relaxation (5 atoms, 400 k-points, 6 steps): 25 s on 4 vCPUs (Intel Xeon).", "Our DFT code, r²SCAN single point with band energies (5 atoms, 400 k-points, bands at 184 k-points): 29 s on 4 vCPUs (Intel Xeon).", "Our DFT code, r²SCAN single point with density of states (5 atoms, 243 k-points, 1,944-point k-mesh for the density of states): 17 s on 4 vCPUs (Intel Xeon).", "Our DFT code, r²SCAN+SOC single point with density of states (5 atoms, 243 k-points, 1,944-point k-mesh for the density of states): 18 s on 16 vCPUs (Intel Xeon).", "Together these used 16 vCPU-minutes."]}}